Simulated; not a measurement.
{"material": "amorphous As₁₂Ge₁₀Te₇₈", "family": "chalcogenide glasses", "design": {"Ge": 10, "As": 12, "Sb": 0, "Si": 0, "Ga": 0, "chalcogens": {"Te": 100}}, "nominal_atomic_percent": {"As": 12, "Ge": 10, "Te": 78.0}, "method": "A learned potential (a NEP fitted to r²SCAN-D3) cooled 16 melts of about 400 atoms from 1400 K at 0.5 K/ps in LAMMPS. The melts were cooled under 0.1 GPa, which was then released. The densities and neighbours are the potential's, at 300 K, over the 16 that stayed amorphous. The mean coordination counts an atom's neighbours, which lie within 1.18 times the sum of the covalent radii. The neighbours are counted in the same way. The rest are means over small cells, which the potential quenched faster. r²SCAN-D3 in the DFT code relaxed the atoms without spin, in a cell whose volume the potential had set, and HSE06 was run on the result. A gap lies between a cell's highest filled and lowest empty levels at Γ. The gap without tail states leaves about four orbitals per hundred atoms out of each band. The formation energy is from the elements' crystals, with no correction. The quench is many orders of magnitude faster than any real melt's, and the glass has no hydrogen or pores, so a deposited film may be denser or lighter. This composition may crystallise or unmix when it is really melted. In tests r²SCAN-D3 lowered the potential's resting cells by 20 to 75 meV/atom, so the potential's structures are approximate.", "check_against_measurements": {"summary": "This method's density was compared with 44 bulk chalcogenide glasses. It was 5% low on average and 12% low at worst, and a change between any two was off by 4.4% (root mean square). Between like glasses of one series it did no better than keeping the volume of an atom constant. The error follows the composition, for a reason that is unchecked. Ge–As–Se glasses with at most 25% Ge and at least 60% Se were 6 to 10% too light and GeS₂ 12%, while selenides with 33 to 40% Ge were within 2%, glasses with Ga within about 3%, and tellurides 0 to 5% too light. The number density is the same quantity over the known mean mass, so it has the same errors. No deposited film was compared, and nor was any gap, formation energy or coordination number.", "properties": {"density": {"bar": "met", "least_change_taken_as_resolved": "13%"}, "number density": {"bar": "met", "least_change_taken_as_resolved": "13%"}}}, "density_g_per_cm3": {"mean": 5.479, "standard_error": 0.007}, "atoms_per_nm3": {"mean": 28.497, "standard_error": 0.039}, "mean_coordination": {"mean": 2.54, "standard_error": 0.009}, "formation_energy_ev_per_atom": {"mean": 0.096, "standard_error": 0.004}, "r2scan_gap_ev": {"mean": 0.39, "standard_error": 0.094}, "r2scan_gap_without_tail_states_ev": {"mean": 0.94, "standard_error": 0.034}, "hse06_gap_ev": {"mean": 0.584, "standard_error": 0.135}, "hse06_gap_without_tail_states_ev": {"mean": 1.264, "standard_error": 0.039}, "each_glass_density_g_per_cm3": [5.513, 5.466, 5.458, 5.497, 5.495, 5.47, 5.485, 5.445, 5.478, 5.481, 5.511, 5.464, 5.507, 5.407, 5.461, 5.524], "neighbours": {"As": {"As": {"number": 0.469, "distance_angstrom": 2.515}, "Ge": {"number": 0.219, "distance_angstrom": 2.506}, "Te": {"number": 2.362, "distance_angstrom": 2.681}}, "Ge": {"As": {"number": 0.263, "distance_angstrom": 2.506}, "Ge": {"number": 0.047, "distance_angstrom": 2.51}, "Te": {"number": 3.675, "distance_angstrom": 2.642}}, "Te": {"As": {"number": 0.363, "distance_angstrom": 2.681}, "Ge": {"number": 0.471, "distance_angstrom": 2.642}, "Te": {"number": 1.442, "distance_angstrom": 2.901}}}, "small_cells": {"asked": 6, "relaxed": 6, "with_hse06": 6, "whose_relaxation_ended_early": 0, "with_crystalline_order": 0}, "run_times": ["a learned potential's quench at 0.5 K/ps in LAMMPS, 4 melts to a run, 4 runs (400 atoms): 5,175 to 5,697 s each on 4 vCPUs (AMD EPYC).", "a learned potential's quench of 6 small cells in LAMMPS (81 atoms): 229 s on 4 vCPUs (AMD EPYC).", "r²SCAN-D3 relaxation, 6 runs (81 to 82 atoms): 237 to 397 s each on 16 vCPUs (AMD EPYC).", "r²SCAN-D3 single point, 6 runs (81 to 82 atoms): 14 to 18 s each on 16 vCPUs (AMD EPYC).", "HSE06 single point, 6 runs (81 to 82 atoms): 42 to 81 s each on 16 vCPUs (AMD EPYC, Intel Xeon)."]}